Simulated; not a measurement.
{"formula": "Co2Mn(PO4)2", "space_group": "P2_1/c", "property": "magnetic ground state among collinear orders", "method": {"name": "r²SCAN+U (U = 2.3 eV on Co and 1.7 eV on Mn)", "program": "dft", "known_error": "On oxides and halides with a U in our tests, it told rightly whether a magnet has a net moment or is an antiferromagnet in 158 of 184, missed measured ordered moments by 0.3 μB on average, and gave an order to 10 of 11 that really have none. Its competing phases and elements may have used any of our builds. Put on one zero, their energies agreed within 0.13 meV per atom in nine of ten, but about one magnetic run in fifty ended in another state."}, "notes": ["The moments are spins alone, and a site's is that within a sphere whose radius is about 0.4 of its atom's shortest bond.", "A label such as O2 counts that element's sites, in the structure's order.", "In our tests on oxides, the gap in r²SCAN with a U missed measured ones by 0.5 eV on average, and was about as often too wide as too narrow."], "caution": "Some of these results are doubtful; see the notes after them.", "values": {"magnetic_order": "antiferromagnetic", "kind_of_order_is_decided_in_this_method": true, "net_moment_μB_per_formula_unit": 0.0, "site_moments_μB": {"Co": [2.56, -2.56], "Mn": [4.24, -4.24], "O2": [0.06, -0.06], "O3": [0.04, -0.04], "O4": [0.04, -0.04]}, "list_of_orders": [{"order": "the ground state's order (spins opposed in none of the Co–Co pairs at 3.03 Å, none of the Co–Mn pairs at 3.24 Å, all at 3.69 Å and none at 4.51 Å)", "energy_meV_per_magnetic_atom": -8.4}, {"order": "spins opposed in none of the Co–Co pairs at 3.03 Å, none of the Co–Mn pairs at 3.24 Å, all at 3.69 Å and all at 4.51 Å", "energy_meV_per_magnetic_atom": -7.5}, {"order": "spins opposed in half of the Co–Co pairs at 3.03 Å, 1/4 of the Co–Mn pairs at 3.24 Å, 3/4 at 3.69 Å and 3/4 at 4.51 Å", "energy_meV_per_magnetic_atom": -3.8}, {"order": "Co opposed to Mn (spins opposed in none of the Co–Co pairs at 3.03 Å, all of the Co–Mn pairs at 3.24 Å, all at 3.69 Å and all at 4.51 Å)", "energy_meV_per_magnetic_atom": -3.1}, {"order": "spins opposed in all of the Co–Co pairs at 3.03 Å, none of the Co–Mn pairs at 3.24 Å, half at 3.69 Å and half at 4.51 Å", "energy_meV_per_magnetic_atom": -1.8}, {"order": "parallel spins", "energy_meV_per_magnetic_atom": 0}]}, "structure": {"cell": {"a": 5.078, "b": 8.545, "c": 8.906, "beta": 120.69}, "sites": [["Co", "4e", 0.0245, 0.1377, 0.614], ["Mn", "2a", 0, 0, 0], ["P", "4e", 0.334, 0.6966, 0.299], ["O", "4e", 0.1814, 0.6398, 0.7425], ["O", "4e", 0.1778, 0.5826, 0.1417], ["O", "4e", 0.2771, 0.6451, 0.4446], ["O", "4e", 0.3229, 0.2005, 0.1373]], "relaxed_in": "r²SCAN+U (U = 2.3 eV on Co and 1.7 eV on Mn)", "starting_structure": "a guess, made by putting other elements into another crystal's structure, and relaxing or resizing it with learned potentials"}, "ground_state": {"method": "r²SCAN+U", "program": "dft", "energy_above_hull_meV_per_atom": 0}, "notes_on_the_results": {"notes": ["By their coarse meshes of k-points, the list's energies can be several meV off.", "Spins are parallel out to 3.24 Å, and opposed in all of the Co–Mn pairs at 3.69 Å and in none at 4.51 Å.", "This is the lowest state found from 19 collinear starts. The list's distances and energies, per Co or Mn atom, are from rougher runs with fewer k-points, on the structure relaxed from parallel spins. With the full k-points, and relaxed only where that promised a gain, this state lies 8.4 meV per Co or Mn atom below parallel spins. Relaxing this order promised next to no gain, so its structure is the one to which the parallel start relaxed. The list leaves out further states, from −3.4 up.", "The electrons with a U may settle in several states, and this is the lowest that a search found in this cell."]}}